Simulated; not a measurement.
{"formula": "ZnBeSi2N4", "space_group": "I-4", "property": "band gap", "method": {"name": "HSE06, without phonons or spin–orbit coupling, but for the values that name the coupling", "program": "dft"}, "notes": ["Coordinates of k are in the reciprocal axes of the conventional cell."], "structure": {"cell": {"a": 4.24, "c": 8.256}, "sites": [["Zn", "2a", 0, 0, 0], ["Be", "2c", 0, 0.5, 0.25], ["Si", "2b", 0, 0, 0.5], ["Si", "2d", 0, 0.5, 0.75], ["N", "8g", 0.219, 0.2311, 0.6336]], "relaxed_in": "r²SCAN", "starting_structure": "a calculated one from the Open Quantum Materials Database"}, "values": {"band_gap_eV": 4.79, "gap_type": "indirect", "valence_top_at": "zone-boundary point k = (0.5, 0.5, 0)", "conduction_bottom_at": "Γ", "least_direct_gap_eV": 4.96, "least_direct_gap_at": "Γ", "band_gap_with_spin_orbit_eV": 4.79}, "ground_state": {"method": "r²SCAN", "program": "dft", "energy_above_hull_meV_per_atom": 51, "band_gap_eV": 4.04, "magnetic_order": "none"}, "notes_on_the_results": {"notes": ["Spin–orbit coupling doesn't change the gap in r²SCAN on this structure, and so is taken not to change HSE06's."], "on_the_method": {"known_error": "In our tests on crystals other than halides to which it gave 4 to 6 eV, HSE06 missed 14 measured band gaps by 0.4 eV on average, nearly always too narrow, and 28 edges of absorption by as much, either way."}}, "run_times": {"this_property": ["HSE06 single point with band energies (8 atoms, 75 k-points, bands at 3 k-points): 9 s on 16 vCPUs (AMD EPYC).", "r²SCAN+SOC single point with band energies (8 atoms, 128 k-points, with a search for the band edges over many further k-points): 7 s on 16 vCPUs (AMD EPYC).", "Together these used 4.3 vCPU-minutes.", "Of these, the runs added for a study of the band edges with spin–orbit coupling (methods run: r²SCAN+SOC) used 1.9 vCPU-minutes.", "A calculation may also rest on runs that weren't added for it."]}}